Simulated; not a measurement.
{"formula": "MnSn4Se5", "space_group": "I4", "property": "electric field gradients and quadrupole couplings", "method": {"name": "r²SCAN+rVV10", "program": "dft", "known_error": "In our tests on 74 crystals, none a known magnet or with a U, 83 quadrupole couplings lay typically 10% from the measured ones, but small ones can be far off, and in four salts with nearly degenerate d orbitals Fe's Mössbauer splittings were mostly 1.6 to 3 times too large."}, "notes": ["The gradients are for atoms at rest. Vzz is the tensor's principal value of largest size. A coupling is the size of eQVzz/h, for the isotope's tabulated quadrupole moment Q (Stone, IAEA, INDC(NDS)-0833, 2021). A site's number counts its element's sites in the structure's order.", "Spin–orbit coupling is left out, which can move the gradients at and beside Sn. In our tests it moved some heavy elements' by next to nothing, and Bi's in Bi₂Se₃ by over half.", "The gradients are those of the magnetic state, whose order, uneven filling of the orbitals or slight distortion can give a site a gradient or an asymmetry that the structure's symmetry forbids. Where it makes a site's atoms differ, the largest is given. An NQR line leaves out the hyperfine field of that order, which would split it.", "The remaining notes are on the crystal's structure and ground state.", "A non-collinear magnetic order, of which none was calculated, may be lower.", "Without a U, the gap in r²SCAN+rVV10 of a compound with moments on an open d shell can be several times too narrow.", "r²SCAN+rVV10 can choose the wrong magnetic order, or give one to a crystal that really has none."], "structure": {"cell": {"a": 9.305, "c": 5.984}, "sites": [["Mn", "2a", 0, 0, 0], ["Sn", "8c", 0.1046, 0.2964, 0.5207], ["Se", "2a", 0, 0, 0.5521], ["Se", "8c", 0.098, 0.2738, 0.0426]], "relaxed_in": "r²SCAN+rVV10", "starting_structure": "a calculated one from the Alexandria database"}, "values": {"sites": {"Mn": {"Vzz_1e21_V_per_m2": 2.69, "asymmetry": 0.0, "Vzz_axis": "along c (towards a neighbouring Se)", "isotope": "55Mn", "quadrupole_coupling_size_MHz": 21.5, "highest_NQR_line_MHz": 6.44}, "Sn": {"Vzz_1e21_V_per_m2": -1.87, "asymmetry": 0.71}, "Se1": {"Vzz_1e21_V_per_m2": -11.5, "asymmetry": 0.0}, "Se2": {"Vzz_1e21_V_per_m2": -7.43, "asymmetry": 0.22}}}, "ground_state": {"method": "r²SCAN+rVV10", "program": "dft", "energy_above_hull_meV_per_atom": 63, "magnetic_order": "antiferromagnetic"}, "notes_on_the_results": {"notes": ["By Löwdin's projections, Mn's d orbitals hold 5.35 electrons, and dxy + dx²−y² − (dxz + dyz)/2 − dz² is +0.03, with z along the axis of Vzz. These counts move charge from anions to cations, so they compare only between sites with like neighbours, and to about 0.03 electron. A positive imbalance makes Vzz more positive, but uneven p orbitals, which aren't counted, often outweigh it."]}, "run_times": {"this_property": ["r²SCAN+rVV10 single point with electric field gradients (20 atoms, 96 k-points, spin-polarised): 1.8 min on 16 vCPUs (AMD EPYC).", "r²SCAN+rVV10 single point (20 atoms, 96 k-points, spin-polarised): 2.4 min on 16 vCPUs (AMD EPYC).", "Together these used 68 vCPU-minutes."]}}